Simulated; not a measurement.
{"formula": "ThBrCl", "space_group": "P3m1", "property": "orbital make-up of the electronic states", "method": {"name": "r²SCAN+rVV10, with Löwdin's projections of the states", "program": "our DFT code", "known_error": "In our tests on 61 crystals, our DFT code and VASP agreed within 0.05 eV on a centre and 1 point on a share nine times in ten, but another choice of orbitals often changes a share by 10 to 60% of itself, and typically moves a centre by 0.1 eV, or by 0.3 for an early metal's d and 0.7 for a metal's p."}, "notes": ["Our DFT code projects the states on free atoms' orbitals, made orthogonal by Löwdin's method, and our own script averages over energy, so counts and shares are approximate.", "A shell's centre is the mean energy of the middle 80% of its filled states, over all its element's atoms, and its marks are the means around their 10% and 90% points. Its count includes its share of the bonds, so a formally empty shell has one too.", "Energies are from the valence-band top, and states are counted down to −12 eV, or −17 for Th 6d, Br 4p and Cl 3p. A shell may have gaps between its marks, so its centre is a mean and needn't be a level. Weight in a distant band can pull a mark far out, and the centre too.", "The shares of the highest filled and the lowest empty state are means over any states that are degenerate with them. Those within 0.3 eV can differ, since a flatter band nearby can outweigh that state.", "In reality the 5f states of Th are much changed by spin–orbit coupling and by correlation, which are left out, so their figures are only a rough guide.", "The rest of the states lies in shells that aren't named, such as most elements' outer s, or in no orbital, as between the atoms. Most metals' empty p shells aren't projected on, so their neighbours' counts and shares take in part of that weight.", "The d shell of Th is wide enough to take in part of the neighbours' states, so its weight in the filled states can be too high.", "The f shell of Th is empty in the free atom, so its count is mixed in from other states, and its weight in the filled states depends much on the projection.", "r²SCAN puts the empty f levels of Th too low, so their share of the lowest empty states can be too high.", "These states are calculated without spin–orbit coupling, which would split Br 4p, Th 5f and Th 6d.", "The remaining notes are on the crystal's structure and ground state.", "r²SCAN+rVV10 can choose the wrong magnetic order, or give one to a crystal that really has none."], "caution": "The crystal's structure or ground state is in some doubt; see the notes after the results.", "structure": {"cell": {"a": 3.658, "c": 7.244}, "sites": [["Th", "1a", 0, 0, 0], ["Br", "1b", "1/3", "2/3", 0.2985], ["Cl", "1c", "2/3", "1/3", 0.7237]], "relaxed_in": "r²SCAN+rVV10", "starting_structure": "a calculated one from the Alexandria database"}, "values": {"filled_shells": {"Th 6d": {"electrons_per_atom": 2.6, "centre_eV": null, "lower_mark_eV": null, "upper_mark_eV": -0.4}, "Th 5f": {"electrons_per_atom": 0.5, "centre_eV": -2.31, "lower_mark_eV": -5.1, "upper_mark_eV": -0.3}, "Br 4p": {"electrons_per_atom": 5.1, "centre_eV": -4.2, "lower_mark_eV": -5.6, "upper_mark_eV": -3.2}, "Cl 3p": {"electrons_per_atom": 5.2, "centre_eV": -4.93, "lower_mark_eV": -5.9, "upper_mark_eV": -4.0}}, "shares_within_0.3_eV_of_the_valence_band_top_percent": {"Th 6d": 60, "Th 5f": 22, "Br 4p": 5, "Cl 3p": 4, "the rest": 8}, "shares_within_0.3_eV_of_the_conduction_band_bottom_percent": {"Th 6d": 58, "Th 5f": 32, "Br 4p": 3, "Cl 3p": 2, "the rest": 5}, "shares_of_the_highest_filled_state_percent": {"Th 6d": 55, "Th 5f": 28, "Br 4p": 4, "Cl 3p": 4, "the rest": 9}, "shares_of_the_lowest_empty_state_percent": {"Th 6d": 67, "Th 5f": 23, "Br 4p": 4, "Cl 3p": 3, "the rest": 3}}, "ground_state": {"method": "r²SCAN+rVV10", "program": "our DFT code", "energy_above_hull_meV_per_atom": null, "magnetic_order": "antiferromagnetic", "kind_of_order_is_decided_in_this_method": false}, "notes_on_the_results": {"notes": ["Part of Th 6d lies far down, among the s bands, which pull its lower mark down to −9.4 eV, and can pull its centre too, which comes out at −2.75 eV, so neither is given as a value.", "The remaining notes are on the crystal's structure and ground state.", "The magnetic order is undecided, since the lowest states are too close to rank with confidence. The spin density's absolute value adds up to 0.82 μB per formula unit, and the moments within atomic spheres, without their signs, to 0.04. Before it's relaxed, this state lies 16.4 meV per atom below the one without spin. Another pattern of the spins is too close in energy to rank, so the pattern is in doubt, and with it the bands near the Fermi level. DFT often gives a crystal a spread spin that the real one lacks, so that spin, and any gap that it opens, may not be real.", "The lowest ferrimagnetic state lies 1.8 meV per atom above this one, with the full k-points and before either is relaxed.", "In its magnetic order, a distortion strains the crystal by up to 0.2%, which is averaged out in the structure that is given.", "A further run with spin–orbit coupling ended with markedly other moments than the ground state's, which may or may not be the coupling's doing.", "The energy above the hull has no value, since the competing phases weren't searched for spins that no one atom holds, which could lower them too."]}, "run_times": {"this_property": ["Our DFT code, r²SCAN+rVV10 single point with density of states, 2 runs (6 atoms, 320 k-points, 2,560-point k-mesh for the density of states, spin-polarised): 1.9 min each on 16 vCPUs (Intel Xeon)."]}}